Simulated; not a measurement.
{"series": "Binding of NO₃⁻, to give M(III) with 3 × nitrate, at a net charge of 0", "what_changes": "the element M", "about": "These values are gathered from the members' own records, and the series may have further members that aren't given here. A pair of members is compared in the methods that have both. The methods disagree on it if two put it in opposite orders, each by more than any stated margin, and it's otherwise too close to tell if one is within that margin. Signs are counted likewise. A percentage is null where the mean size is within the margin. Agreement between methods doesn't show that they're right.", "quantities": [{"quantity": "log₁₀ K of binding, with 12 outer waters", "methods_and_checks": ["Single points in def2-TZVPD and SMD water, with any CCSD(T) in a local approximation (DLPNO) and near its basis limit, on B3LYP-D4's structures and vibrations of the lowest forms that a learned potential proposed, at 25 °C. Any CCSD(T) has ωB97M-V's outer waters. All methods share their arrangements, which scatter by about 6 kJ/mol a solute, so small differences between members may be chance. Against 553 binding constants that were measured, or follow from measured constants, ωB97M-V's values with 12 outer waters were 2.5 powers of ten off on average (50% of their mean size), with a mean error of +1.8. The other methods' average misses were: PBE0-D3(BJ) 3.3, r²SCAN-D4 2.9, CCSD(T) 2.5 (on 131). Between like-charged cases that differ only in the ion or the ligand, the 2741 changes were off by 67% of their measured mean size, and 92% of the 1754 of a power of ten or more had the right sign. Within one oxidation state, the 2708 changes were off by 67% of their measured mean size, and 92% of the 1736 of a power of ten or more had the right sign. The check of ωB97M-V, whose marks were 2 powers of ten, 50% and 85%, was missed."], "members": [{"member": "Fe", "note": "[Fe(NO₃)₂(H₂O)₄]⁺ + NO₃⁻ ⇌ [Fe(NO₃)₃(H₂O)₂] + 2 H₂O.", "ωB97M-V": 1.0, "PBE0-D3(BJ)": 2.4, "r²SCAN-D4": 4.2}, {"member": "Ga", "note": "[Ga(NO₃)₂(H₂O)₄]⁺ + NO₃⁻ ⇌ [Ga(NO₃)₃(H₂O)₃] + H₂O.", "ωB97M-V": -5.4, "PBE0-D3(BJ)": -5.8, "r²SCAN-D4": -5.8}, {"member": "Ru", "note": "[Ru(NO₃)₂(H₂O)₄]⁺ + NO₃⁻ ⇌ [Ru(NO₃)₃(H₂O)₃] + H₂O.", "ωB97M-V": 3.6, "PBE0-D3(BJ)": 2.6, "r²SCAN-D4": 4.0}, {"member": "In", "note": "[In(NO₃)₂(H₂O)₄]⁺ + NO₃⁻ ⇌ [In(NO₃)₃(H₂O)₃] + H₂O. Its record lists a doubt.", "ωB97M-V": -1.1, "PBE0-D3(BJ)": -1.1, "r²SCAN-D4": -0.9}], "agreement": {"margin": 0.5, "all methods": {"on_each_member's_sign": {"agree": 4, "disagree": 0}, "on_each_pair's_order": {"agree": 5, "disagree": 0, "too_close_to_tell": 1}}, "PBE0-D3(BJ) against ωB97M-V": {"on_each_member's_sign": {"agree": 4, "disagree": 0}, "on_each_pair's_order": {"agree": 5, "disagree": 0, "too_close_to_tell": 1}, "mean_difference": 0.0, "mean_absolute_difference_as_percent_of_the_mean_size": 25.2, "mean_absolute_difference_in_changes_between_members_as_percent_of_their_mean_size": 26.1}, "r²SCAN-D4 against ωB97M-V": {"on_each_member's_sign": {"agree": 4, "disagree": 0}, "on_each_pair's_order": {"agree": 5, "disagree": 0, "too_close_to_tell": 1}, "mean_difference": 0.85, "mean_absolute_difference_as_percent_of_the_mean_size": 37.8, "mean_absolute_difference_in_changes_between_members_as_percent_of_their_mean_size": 37.8}}}, {"quantity": "log₁₀ K of binding, with no outer waters", "methods_and_checks": ["Single points in def2-TZVPD and SMD water, with any CCSD(T) in a local approximation (DLPNO) and near its basis limit, on B3LYP-D4's structures and vibrations of the lowest forms that a learned potential proposed, at 25 °C. Each species' form was chosen by ωB97M-V, allowing for outer waters, and so needn't be its lowest without them, or in another method. Against 553 binding constants that were measured, or follow from measured constants, ωB97M-V's values with no outer waters were 9.3 powers of ten off on average (185% of their mean size), with a mean error of +9.3. The other methods' average misses were: PBE0-D3(BJ) 10.0, r²SCAN-D4 10.1, LC-ωPBE-D3(BJ) 10.4, CCSD(T) 9.1 (on 188). Between like-charged cases that differ only in the ion or the ligand, the 2741 changes were off by 121% of their measured mean size, and 93% of the 1754 of a power of ten or more had the right sign. Within one oxidation state, the 2708 changes were off by 120% of their measured mean size, and 93% of the 1736 of a power of ten or more had the right sign. The check of ωB97M-V, whose marks were 2 powers of ten, 50% and 85%, was missed."], "members": [{"member": "Fe", "note": "[Fe(NO₃)₂(H₂O)₄]⁺ + NO₃⁻ ⇌ [Fe(NO₃)₃(H₂O)₂] + 2 H₂O.", "ωB97M-V": 5.6, "PBE0-D3(BJ)": 5.0, "r²SCAN-D4": 7.5, "LC-ωPBE-D3(BJ)": 5.2}, {"member": "Ga", "note": "[Ga(NO₃)₂(H₂O)₄]⁺ + NO₃⁻ ⇌ [Ga(NO₃)₃(H₂O)₃] + H₂O.", "ωB97M-V": 1.4, "PBE0-D3(BJ)": 1.2, "r²SCAN-D4": 2.0, "LC-ωPBE-D3(BJ)": 0.8}, {"member": "Ru", "note": "[Ru(NO₃)₂(H₂O)₄]⁺ + NO₃⁻ ⇌ [Ru(NO₃)₃(H₂O)₃] + H₂O.", "ωB97M-V": 3.9, "PBE0-D3(BJ)": 3.5, "r²SCAN-D4": 5.1, "LC-ωPBE-D3(BJ)": 2.8}, {"member": "In", "note": "[In(NO₃)₂(H₂O)₄]⁺ + NO₃⁻ ⇌ [In(NO₃)₃(H₂O)₃] + H₂O. Its record lists a doubt.", "ωB97M-V": 2.2, "PBE0-D3(BJ)": 2.3, "r²SCAN-D4": 2.9, "LC-ωPBE-D3(BJ)": 1.7}], "agreement": {"margin": 0.5, "all methods": {"on_each_member's_sign": {"agree": 4, "disagree": 0}, "on_each_pair's_order": {"agree": 6, "disagree": 0}}, "PBE0-D3(BJ) against ωB97M-V": {"on_each_member's_sign": {"agree": 4, "disagree": 0}, "on_each_pair's_order": {"agree": 6, "disagree": 0}, "mean_difference": -0.275, "mean_absolute_difference_as_percent_of_the_mean_size": 9.9, "mean_absolute_difference_in_changes_between_members_as_percent_of_their_mean_size": 16.1}, "r²SCAN-D4 against ωB97M-V": {"on_each_member's_sign": {"agree": 4, "disagree": 0}, "on_each_pair's_order": {"agree": 6, "disagree": 0}, "mean_difference": 1.1, "mean_absolute_difference_as_percent_of_the_mean_size": 33.6, "mean_absolute_difference_in_changes_between_members_as_percent_of_their_mean_size": 30.8}, "LC-ωPBE-D3(BJ) against ωB97M-V": {"on_each_member's_sign": {"agree": 4, "disagree": 0}, "on_each_pair's_order": {"agree": 6, "disagree": 0}, "mean_difference": -0.65, "mean_absolute_difference_as_percent_of_the_mean_size": 19.8, "mean_absolute_difference_in_changes_between_members_as_percent_of_their_mean_size": 15.4}}}, {"quantity": "the product's shortest bond from the centre to that ligand, in Å", "methods_and_checks": ["B3LYP-D4 in C-PCM water, with no outer waters. Each species' form was chosen by ωB97M-V, allowing for outer waters, and so needn't be its lowest without them, or in another method."], "members": [{"member": "Fe", "note": "In [Fe(NO₃)₃(H₂O)₂].", "B3LYP-D4": 2.003}, {"member": "Ga", "note": "In [Ga(NO₃)₃(H₂O)₃].", "B3LYP-D4": 2.005}, {"member": "Ru", "note": "In [Ru(NO₃)₃(H₂O)₃].", "B3LYP-D4": 2.011}, {"member": "In", "note": "In [In(NO₃)₃(H₂O)₃].", "B3LYP-D4": 2.19}]}]}